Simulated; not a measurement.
{"material": "amorphous SiO₂/largely crystalline HfO₂ with an oxide layer of 75% Lu and 25% Dy", "family": "dipole layers between amorphous silica and largely crystalline hafnia", "design": {"dopant": "Dy", "codopant": "Lu", "share": 75}, "added_cations_1e14_per_cm2": {"Dy": 1.81, "Lu": 5.44}, "method": "Learned potentials made this structure. NEP89 quenched the two films, and PET-MAD relaxed them, and then, with every mass set to 25 u, melted the middle of the stack at 5000 K, held it at 3200 K for 4.5 ps, cooled it to 1400 K in 9 ps and then to 100 K, and relaxed it. r²SCAN in our DFT code at 500 eV (PAW, Γ point, dipole correction) then relaxed it for up to 12 steps, towards 0.12 eV/Å. Atoms tagged 0 stayed where the potentials put them, and those tagged 2 moved as one body. The undoped stacks' and crystalline oxides' values were calculated beforehand in our DFT code, with the same PAW files. A threshold shift is the vacuum step of a blank, which is the same stack with a layer of HfO₂, less this stack's. The learned potential is poor for open 4f shells, so it melted Y in place of Dy, and only the DFT relaxation tells the two apart. There Dy is trivalent, with its 4f electrons held in the core, so their levels are left out of the gap.", "check_against_measurements": "This method missed its check: for six elements, differences between mean shifts were 0.32 V off, where 0.25 was allowed and predicting no change gives 0.44. That supports a large change's direction, and not its size. The other quantities are unchecked. Measured with Dy alone, in other stacks: about −0.25 V from a 1 nm cap, of which an unknown share reached the interface (Van Elshocht et al., Journal of Vacuum Science and Technology B 27, 209, 2009). No measured shift was compared for Lu.", "limits": "There is no silicon channel, gate metal or fixed charge, and the layer was put at the interface by hand. The potentials have no explicit long-range electrostatics. PET-MAD's energies favour large dipoles more than r²SCAN's do, so it probably exaggerates differences between layers. The slab's free faces can set its gap. The melt's height is fixed by an assumed volume for each oxide, which the added thickness mostly repeats.", "note": "This is one small glass. Its step scatters from glass to glass by 0.6 to 1.2 V, depending on the layer, so only the mean of many is a prediction. A state's shares are as our DFT code divides it among the atoms, and another division would give other shares.", "caution": "Some of these results are doubtful; see the notes after them.", "zero_of_the_shifts": "The blank only adds HfO₂ to HfO₂, which should shift nothing, yet its vacuum step lies 0.26 ± 0.05 V from that of the stack with no layer, for an unknown cause. So the zero of these shifts is unsure by about that much, and those from the blank were mostly more negative than the measured ones.", "threshold_shift_of_all_cells_V": {"mean": -0.384, "standard_error": 0.072, "cells": 127, "mean_from_the_stack_with_no_layer": -0.117}, "r2SCAN": {"vacuum_step_hafnia_less_silica_eV": -1.656, "slab_gap_eV": 2.949, "highest_filled_state_shares": {"Si": 0.01, "O": 0.87, "Hf": 0.0, "Lu": 0.12, "Dy": 0.0}, "lowest_empty_state_shares": {"Si": 0.01, "O": 0.38, "Hf": 0.62, "Lu": 0.0, "Dy": 0.0}, "threshold_shift_V": 0.389, "largest_force_left_eV_per_angstrom": 0.112, "dopants": {"Dy": {"effective_coordination_number": 6.01, "oxygen_bond_angstrom": 2.317, "share_of_its_oxygens_on_Si": 0.36, "share_of_its_oxygens_on_Hf": 0.73}, "Lu": {"effective_coordination_number": 4.95, "oxygen_bond_angstrom": 2.213, "share_of_its_oxygens_on_Si": 0.5, "share_of_its_oxygens_on_Hf": 0.55}}, "Si_O_Si_bridges": 39, "oxygens_on_one_Si": 18, "O_O_bonds": 0}, "structure_from_the_learned_potentials": {"cell_angstrom": [10.5, 10.5, 29.0], "elements": "Si O Si O O O O O O Si O O Si O O O Si O O O Si O O O Si O O O O O Si O Si Si Si Si Si Si O O O O O Si Si O O O Si O O Si O Si Si O O Si O Si O O O O Si O O O O O Si O O O O Hf O O O O Hf O O Hf O Hf Hf O O O O O Hf O Hf O Hf O Hf Hf Hf O Hf O Hf O Hf O Hf O O Hf O O Hf O Hf O O O O O O Hf Hf Hf Hf O O O O Hf O O O O O O O O O Hf O O O O Lu O O Lu Dy O O O Lu O Lu Dy O Lu Lu O O O", "tags": "11010110011110111000000011111010111100011100100100101001100110111001000112222112122212121111211211121212221122211211221112111221122222221111221211111111111111111111", "positions_angstrom": [[6.871, 5.065, 14.363], [8.293, 0.784, 12.155], [9.562, 9.841, 6.461], [8.418, 8.723, 13.118], [8.583, 8.67, 5.853], [10.025, 10.023, 10.566], [1.367, 2.378, 12.413], [3.155, 3.699, 8.016], [9.185, 4.072, 5.756], [3.498, 5.204, 11.431], [2.751, 10.211, 10.328], [0.394, 7.873, 12.071], [7.534, 8.184, 9.722], [2.905, 9.26, 7.748], [3.899, 7.988, 9.703], [6.332, 2.856, 10.453], [2.638, 8.934, 9.32], [1.441, 1.63, 7.451], [7.373, 2.01, 5.935], [2.531, 6.176, 7.466], [7.741, 3.559, 6.387], [5.068, 5.57, 7.745], [2.299, 7.861, 5.525], [6.284, 1.317, 8.207], [3.582, 10.428, 11.718], [1.372, 3.055, 9.799], [7.451, 9.756, 10.091], [7.382, 6.558, 14.75], [4.363, 1.329, 11.566], [8.574, 0.166, 7.478], [9.376, 0.685, 20.122], [7.752, 3.458, 8.042], [4.797, 7.796, 11.042], [7.172, 2.363, 9.13], [5.296, 2.629, 11.753], [8.581, 0.26, 10.678], [7.122, 0.737, 6.95], [2.515, 6.272, 5.848], [0.587, 4.054, 7.471], [4.647, 9.185, 11.873], [4.399, 3.952, 11.848], [3.571, 5.426, 9.854], [2.121, 0.061, 5.547], [1.067, 1.28, 5.882], [7.534, 10.447, 16.774], [4.037, 5.784, 5.371], [10.129, 0.573, 5.548], [1.186, 8.244, 9.595], [3.575, 5.255, 8.3], [0.416, 9.106, 6.972], [6.144, 2.493, 13.113], [7.108, 8.424, 6.552], [9.985, 3.979, 11.516], [5.492, 5.781, 6.185], [1.964, 9.177, 6.422], [6.327, 7.463, 10.57], [6.679, 0.648, 15.559], [1.657, 3.068, 8.188], [7.347, 8.009, 8.111], [1.011, 3.566, 11.337], [9.02, 7.63, 10.201], [6.373, 9.893, 6.392], [4.13, 6.616, 11.985], [1.962, 4.862, 11.768], [10.43, 8.436, 10.626], [0.985, 2.749, 5.173], [1.237, 5.369, 5.3], [8.482, 1.664, 9.811], [6.233, 7.219, 5.919], [6.572, 4.59, 5.859], [0.334, 4.105, 5.87], [5.265, 4.962, 14.549], [0.344, 1.435, 20.079], [2.41, 8.275, 22.006], [0.647, 3.342, 23.821], [4.159, 7.161, 22.293], [5.905, 5.755, 21.807], [2.714, 3.066, 18.856], [8.955, 5.945, 18.682], [7.663, 0.535, 23.758], [5.731, 0.312, 19.478], [4.155, 3.346, 23.82], [0.654, 0.533, 23.764], [4.153, 1.91, 22.295], [5.777, 1.685, 18.103], [0.659, 7.159, 22.3], [5.912, 6.266, 19.513], [7.651, 3.344, 23.817], [8.304, 9.139, 16.112], [4.349, 7.475, 20.213], [0.854, 7.178, 20.185], [9.722, 5.174, 15.95], [9.402, 4.494, 23.394], [0.518, 10.29, 14.789], [2.014, 4.958, 19.471], [2.398, 0.498, 21.809], [2.342, 3.189, 16.73], [2.58, 7.522, 15.448], [9.274, 3.207, 16.003], [2.401, 4.493, 23.394], [2.638, 8.202, 19.455], [5.903, 3.026, 21.999], [1.055, 6.278, 16.293], [4.152, 5.785, 23.761], [0.649, 1.908, 22.292], [4.166, 8.594, 23.821], [9.538, 7.721, 19.479], [10.244, 7.832, 17.564], [5.904, 4.495, 23.388], [7.659, 8.594, 23.819], [5.91, 8.278, 21.998], [4.964, 3.347, 18.893], [0.38, 4.241, 20.23], [9.402, 5.754, 21.814], [8.985, 4.188, 19.567], [9.306, 9.796, 19.338], [9.412, 9.746, 23.39], [9.413, 8.276, 22.006], [6.733, 4.338, 19.451], [7.98, 1.548, 20.132], [7.58, 7.386, 20.187], [0.664, 8.591, 23.827], [3.905, 9.967, 19.23], [2.36, 0.977, 19.328], [1.619, 1.48, 14.122], [7.654, 1.91, 22.288], [5.912, 9.743, 23.39], [6.82, 9.855, 18.116], [1.397, 9.677, 18.994], [5.907, 0.501, 21.807], [7.65, 5.787, 23.766], [7.659, 7.161, 22.294], [4.156, 0.535, 23.763], [2.4, 3.022, 22.009], [9.408, 0.501, 21.803], [2.396, 5.75, 21.811], [2.512, 6.784, 18.1], [2.424, 4.943, 15.595], [5.965, 6.552, 17.552], [4.158, 5.048, 19.611], [0.653, 5.783, 23.771], [2.411, 9.744, 23.395], [7.322, 3.864, 15.452], [9.401, 3.028, 22.001], [9.092, 2.179, 14.215], [3.29, 2.092, 15.053], [9.07, 6.877, 13.162], [1.861, 1.152, 17.424], [0.734, 2.667, 15.562], [1.485, 8.508, 13.893], [0.132, 10.084, 17.089], [10.485, 7.262, 14.762], [2.606, 10.363, 13.03], [8.883, 0.924, 16.868], [8.566, 10.464, 14.164], [4.432, 3.785, 16.963], [4.229, 6.001, 16.079], [8.259, 6.904, 16.622], [1.167, 4.664, 17.692], [5.493, 2.516, 15.252], [8.386, 2.96, 12.415], [7.652, 4.917, 12.948], [9.149, 3.196, 17.999], [4.3, 1.802, 20.196]]}, "structure_after_r2SCAN": {"cell_angstrom": [10.5, 10.5, 29.0], "elements": "Si O Si O O O O O O Si O O Si O O O Si O O O Si O O O Si O O O O O Si O Si Si Si Si Si Si O O O O O Si Si O O O Si O O Si O Si Si O O Si O Si O O O O Si O O O O O Si O O O O Hf O O O O Hf O O Hf O Hf Hf O O O O O Hf O Hf O Hf O Hf Hf Hf O Hf O Hf O Hf O Hf O O Hf O O Hf O Hf O O O O O O Hf Hf Hf Hf O O O O Hf O O O O O O O O O Hf O O O O Lu O O Lu Dy O O O Lu O Lu Dy O Lu Lu O O O", "tags": "11010110011110111000000011111010111100011100100100101001100110111001000112222112122212121111211211121212221122211211221112111221122222221111221211111111111111111111", "positions_angstrom": [[6.945, 5.204, 14.23], [8.39, 0.873, 12.031], [9.562, 9.841, 6.461], [8.502, 8.836, 12.925], [8.583, 8.67, 5.853], [10.092, 10.042, 10.433], [1.419, 2.425, 12.326], [3.155, 3.699, 8.016], [9.185, 4.072, 5.756], [3.538, 5.236, 11.417], [2.814, 10.203, 10.311], [0.478, 7.919, 11.959], [7.577, 8.193, 9.708], [2.905, 9.26, 7.748], [3.987, 8.004, 9.674], [6.425, 2.883, 10.444], [2.704, 8.922, 9.309], [1.441, 1.63, 7.451], [7.373, 2.01, 5.935], [2.531, 6.176, 7.466], [7.741, 3.559, 6.387], [5.068, 5.57, 7.745], [2.299, 7.861, 5.525], [6.284, 1.317, 8.207], [3.694, 10.455, 11.657], [1.396, 3.088, 9.788], [7.496, 9.768, 10.057], [7.452, 6.705, 14.599], [4.485, 1.338, 11.469], [8.574, 0.166, 7.478], [9.543, 0.932, 19.849], [7.752, 3.458, 8.042], [4.87, 7.808, 11.021], [7.201, 2.354, 9.105], [5.359, 2.663, 11.714], [8.65, 0.277, 10.581], [7.122, 0.737, 6.95], [2.515, 6.272, 5.848], [0.587, 4.054, 7.471], [4.739, 9.206, 11.843], [4.429, 3.958, 11.762], [3.55, 5.472, 9.843], [2.121, 0.061, 5.547], [1.067, 1.28, 5.882], [7.69, 10.609, 16.61], [4.037, 5.784, 5.371], [10.129, 0.573, 5.548], [1.254, 8.225, 9.522], [3.575, 5.255, 8.3], [0.416, 9.106, 6.972], [6.213, 2.565, 13.067], [7.108, 8.424, 6.552], [10.046, 4.089, 11.458], [5.492, 5.781, 6.185], [1.964, 9.177, 6.422], [6.4, 7.455, 10.575], [6.819, 0.728, 15.378], [1.657, 3.068, 8.188], [7.347, 8.009, 8.111], [1.059, 3.641, 11.299], [9.081, 7.644, 10.134], [6.373, 9.893, 6.392], [4.184, 6.643, 11.961], [2.006, 4.916, 11.786], [10.491, 8.457, 10.519], [0.985, 2.749, 5.173], [1.237, 5.369, 5.3], [8.548, 1.661, 9.695], [6.233, 7.219, 5.919], [6.572, 4.59, 5.859], [0.334, 4.105, 5.87], [5.346, 5.117, 14.354], [0.512, 1.675, 19.807], [2.588, 8.548, 21.737], [0.825, 3.614, 23.552], [4.337, 7.434, 22.024], [6.082, 6.028, 21.538], [2.863, 3.283, 18.615], [9.13, 6.154, 18.457], [7.841, 0.807, 23.489], [5.857, 0.564, 19.225], [4.333, 3.618, 23.551], [0.831, 0.805, 23.495], [4.33, 2.183, 22.026], [5.857, 1.898, 17.775], [0.837, 7.431, 22.031], [6.085, 6.488, 19.273], [7.829, 3.617, 23.548], [8.505, 9.309, 15.994], [4.531, 7.72, 19.952], [1.041, 7.406, 19.928], [9.832, 5.334, 15.738], [9.579, 4.767, 23.126], [0.578, 10.454, 14.626], [2.193, 5.178, 19.251], [2.575, 0.771, 21.541], [2.465, 3.421, 16.508], [2.669, 7.708, 15.231], [9.388, 3.378, 15.805], [2.579, 4.766, 23.126], [2.819, 8.427, 19.173], [6.081, 3.299, 21.731], [1.17, 6.473, 16.089], [4.329, 6.058, 23.492], [0.827, 2.181, 22.024], [4.343, 8.866, 23.552], [9.719, 7.928, 19.243], [10.453, 8.022, 17.368], [6.082, 4.768, 23.12], [7.836, 8.867, 23.55], [6.087, 8.551, 21.729], [5.129, 3.594, 18.64], [0.572, 4.471, 20.039], [9.58, 6.027, 21.545], [9.175, 4.406, 19.348], [9.485, 10.019, 19.106], [9.59, 10.019, 23.121], [9.59, 8.549, 21.737], [6.908, 4.557, 19.193], [8.149, 1.799, 19.869], [7.746, 7.618, 19.932], [0.842, 8.864, 23.558], [4.064, 10.206, 18.975], [2.514, 1.198, 19.058], [1.758, 1.598, 14.027], [7.832, 2.183, 22.02], [6.09, 10.016, 23.121], [6.959, 10.049, 17.952], [1.562, 9.895, 18.761], [6.084, 0.774, 21.538], [7.828, 6.059, 23.498], [7.837, 7.434, 22.025], [4.333, 0.807, 23.494], [2.578, 3.295, 21.74], [9.585, 0.774, 21.534], [2.573, 6.023, 21.542], [2.733, 6.984, 17.852], [2.535, 5.142, 15.367], [6.133, 6.751, 17.32], [4.336, 5.26, 19.416], [0.831, 6.056, 23.502], [2.588, 10.016, 23.126], [7.404, 4.037, 15.348], [9.579, 3.301, 21.732], [9.142, 2.304, 14.079], [3.431, 2.269, 14.914], [9.134, 6.968, 13.016], [1.998, 1.344, 17.173], [0.847, 2.86, 15.367], [1.533, 8.665, 13.728], [0.243, 10.262, 16.893], [10.53, 7.455, 14.637], [2.73, 10.464, 12.969], [8.996, 1.123, 16.742], [8.676, 10.564, 13.998], [4.551, 4.049, 16.752], [4.344, 6.22, 15.86], [8.425, 7.071, 16.418], [1.308, 4.904, 17.498], [5.622, 2.614, 15.214], [8.42, 3.052, 12.27], [7.754, 5.025, 12.838], [9.394, 3.393, 17.811], [4.484, 2.062, 19.942]]}, "notes_on_the_results": {"known_limit": "Where our DFT code holds a lanthanide's 4f shell in the core, it uses pslibrary's PAW files with an added f projector. That projector was set by agreement with VASP, so a repeat in VASP isn't wholly independent. "}, "run_times": ["melt and quench of 2 cells with the learned potential PET-MAD, 64 runs (164 atoms): 2,667 to 5,602 s each on 4 vCPUs (AMD EPYC, Intel Xeon).", "r²SCAN relaxation in our DFT code, 127 runs (164 atoms): 112 to 2,844 s each on 16 vCPUs (AMD EPYC, Intel Xeon).", "HSE06 single point in our DFT code, 4 runs (164 atoms): 563 to 2,771 s each on 16 vCPUs (AMD EPYC, Intel Xeon)."]}